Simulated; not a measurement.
{"formula": "ZrRu2", "space_group": "Fd-3m", "property": "band gap", "method": {"name": "HSE06, without phonons or spin–orbit coupling", "program": "dft", "known_error": "In our tests HSE06 closed several narrow gaps, of up to 0.3 eV, and an optical one of 0.75 eV. A zero can also be false where the real crystal has a lower symmetry."}, "caution": "The crystal's structure or ground state is in some doubt; see the notes after the results.", "values": {"band_gap_eV": 0.0}, "measured": ["Measured on Ru2Zr (C14, P63/mmc): band gap 0 eV (a metal, no gap)."], "structure": {"origin_choice": 2, "cell": {"a": 7.326}, "sites": [["Zr", "8a", 0.125, 0.125, 0.125], ["Ru", "16d", 0.5, 0.5, 0.5]], "relaxed_in": "r²SCAN", "starting_structure": "a calculated one from the Open Quantum Materials Database"}, "ground_state": {"method": "r²SCAN", "program": "dft", "energy_above_hull_meV_per_atom": 114, "band_gap_eV": 0.0, "magnetic_order": "antiferromagnetic", "kind_of_order_is_decided_in_this_method": false}, "notes_on_the_results": {"notes": ["The remaining notes are on the crystal's structure and ground state.", "Another structure of this formula, a measured one (COD 1539261) in space group P6_3/mmc, lies 34 meV per atom below the crystal.", "The magnetic order is undecided, since the lowest states are too close to rank with confidence. DFT often gives a metal weak moments that the real one lacks, so this one's may not be real.", "In its magnetic order, a distortion strains the crystal by up to 0.2%, which is averaged out in the structure that is given."]}, "run_times": {"this_property": ["HSE06 single point with band energies (12 atoms, 108 k-points, bands at 8 k-points, spin-polarised): 5.3 min on 16 vCPUs (Intel Xeon)."]}}